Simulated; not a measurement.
{"formula": "Y2GaP", "space_group": "Cmcm", "property": "electron–phonon coupling and superconductivity", "method": {"name": "Harmonic phonons and their coupling to the electrons by linear response in r²SCAN, without spin–orbit coupling, and then the isotropic Eliashberg equations, with an assumed μ* of 0.13, the conventional value (arXiv:cond-mat/9604124), which we take at the phonons' root mean square energy", "program": "dft", "known_error": "In our tests on 39 superconductors it gave 0.3 to 5.5 times the measured transition temperature, and typically 1.3 times, on 20 its λ was typically 1.5 times the value inferred from experiment, and a few metals that hardly superconduct, or don't, got transitions of up to 12 K."}, "notes": ["The mesh of phonons stands for a supercell 12 Å wide. The electrons' smearing of 0.4 eV, with which the phonons were calculated, can hide a weak charge-density wave. For the sums over the Fermi surface, the phonons and their coupling were interpolated onto a much denser mesh.", "A transition temperature of zero means that none was found down to 0.1 K."], "caution": "Some of these results are doubtful; see the notes after them.", "structure": {"cell": {"a": 4.127, "b": 22.621, "c": 4.041}, "sites": [["Y", "4c", 0, 0.0677, 0.25], ["Y", "4c", 0, 0.3117, 0.25], ["Ga", "4c", 0, 0.4647, 0.25], ["P", "4c", 0, 0.1885, 0.25]], "relaxed_in": "r²SCAN", "starting_structure": "a calculated one from the Alexandria database"}, "values": {"electron_phonon_coupling_lambda": 0.28, "lambda_by_the_element_that_moves": {"Y": 0.16, "Ga": 0.09, "P": 0.04}, "three_lowest_branches_share_of_lambda_percent": 22, "most_strongly_coupled_share_of_the_zone_that_gives_half_of_lambda_percent": 34, "superconducting_temperature_K": 0.0, "superconducting_temperature_at_other_mu_star_K": {"0.10": 0, "0.16": 0}, "superconducting_temperature_anisotropic_K": 0.0, "sommerfeld_coefficient_with_phonon_enhancement_mJ_per_K2_per_mol_of_formula_units": 5.2, "states_of_both_spins_at_fermi_level_per_eV_per_atom": 0.43, "plasma_energy_eV": 2.9, "root_mean_square_fermi_speed_1e6_m_per_s": 0.43, "coupling_weighted_logarithmic_mean_phonon_energy_meV": 16, "coupling_weighted_root_mean_square_phonon_energy_meV": 19, "lambda_times_mean_square_phonon_energy_meV2": 110, "phonon_energy_below_which_half_of_lambda_lies_meV": 17, "highest_phonon_energy_meV": 40}, "ground_state": {"method": "r²SCAN", "program": "dft", "energy_above_hull_meV_per_atom": 12, "magnetic_order": "none"}, "notes_on_the_results": {"notes": ["With an eighth of the points on the mesh for the Fermi surface, λ comes out within 1%. The full mesh's density of states is within 3% of the converged one. The phonons' own mesh wasn't refined. The phonons were calculated directly at none of the wavevectors that would double the primitive cell, so an instability there could be missed."]}, "run_times": {"this_property": ["r²SCAN single point, 2 runs (8 atoms): 7 s (60 k-points) and 61 s (528 k-points) on 4 vCPUs.", "r²SCAN relaxation (8 atoms, 243 k-points, 2 steps): 10 s on 4 vCPUs (AMD EPYC 9R45).", "r²SCAN DFPT electron–phonon coupling with its ground state, Boltzmann resistivity and Eliashberg equations (8 atoms, 243 k-points, 9-point q-mesh, 4,608-point fine k- and q-mesh): 45 min on 60 vCPUs (Intel Xeon).", "Together these used 45 vCPU-hours."]}}